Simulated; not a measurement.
{"formula": "CaAgAu2Zn4", "space_group": "R-3m", "property": "Mössbauer parameters", "of": {"nucleus": "197Au"}, "method": {"name": "r²SCAN", "program": "dft", "known_error": "Those of linear gold(I) were 11 to 38% too small, and those of square-planar gold(III) up to 1.9 mm/s off, most of all where the measured one is near zero."}, "notes": ["Spin–orbit coupling is left out, which can move the gradients at and beside Au. In our tests it moved some heavy elements' by next to nothing, and Bi's in Bi₂Se₃ by over half.", "The line was fitted to shifts from −1.47 to +2.45 mm/s, so one outside that range may be further off."], "structure": {"cell": {"a": 4.352, "c": 26.761}, "sites": [["Ca", "3a", 0, 0, 0], ["Ag", "3b", 0, 0, 0.5], ["Au", "6c", 0, 0, 0.2488], ["Zn", "6c", 0, 0, 0.1272], ["Zn", "6c", 0, 0, 0.4028]], "relaxed_in": "r²SCAN", "starting_structure": "a calculated one from the Alexandria database"}, "values": {"sites": {"Au": {"isomer_shift_mm_per_s": null, "quadrupole_splitting_mm_per_s": 0.93, "Vzz_1e21_V_per_m2": 8.73, "asymmetry": 0, "Vzz_axis": "along c"}}}, "ground_state": {"method": "r²SCAN", "program": "dft", "energy_above_hull_meV_per_atom": 115, "magnetic_order": "none"}, "notes_on_the_results": {"notes": ["The parameters are for atoms at rest. Velocities are for the γ ray of 77.3 keV. The splitting has the sign of eQVzz, for the ground level's tabulated quadrupole moment Q of +547 mb (Stone, IAEA, INDC(NDS)-0833, 2021).", "At Au the isomer shift comes out as +4.08 mm/s.", "At Au, a coarser mesh of k-points changes the quadrupole splitting by 0.17 mm/s.", "By Löwdin's projections in the DFT code, Au's d orbitals hold 9.76 electrons, and dxy + dx²−y² − (dxz + dyz)/2 − dz² is −0.03, with z along the axis of Vzz. These counts move charge from anions to cations, so they compare only between sites with like neighbours, and to about 0.03 electron. A positive imbalance makes Vzz more positive, but uneven p orbitals, which aren't counted, often outweigh it.", "The isomer shift is against a source in Pt, from the density at the nucleus by a straight line that is fitted to the measured shifts of 12 sites. It misses those by nearly a fifth of their range, so the shift isn't given as a value."]}, "run_times": {"this_property": ["r²SCAN single point with electric field gradients (8 atoms, 3,200 k-points): 60 s on 4 vCPUs (Intel Xeon).", "r²SCAN single point with electric field gradients on a coarser k-mesh as a check (8 atoms, 1,350 k-points): 29 s on 4 vCPUs (Intel Xeon).", "r²SCAN single point (8 atoms, 722 k-points): 31 s on 4 vCPUs (Intel Xeon).", "Together these used 8.0 vCPU-minutes."]}}